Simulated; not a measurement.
{"formula": "TiCo3", "space_group": "Pm-3m", "property": "electric field gradients and quadrupole couplings", "method": {"name": "r²SCAN", "program": "dft", "known_error": "In our tests on 74 crystals, none a known magnet or with a U, 83 quadrupole couplings lay typically 10% from the measured ones, but small ones can be far off, and in four salts with nearly degenerate d orbitals Fe's Mössbauer splittings were mostly 1.6 to 3 times too large."}, "notes": ["The gradients are for atoms at rest. Vzz is the tensor's principal value of largest size. A coupling is the size of eQVzz/h, for the isotope's tabulated quadrupole moment Q (Stone, IAEA, INDC(NDS)-0833, 2021).", "The gradients are those of the magnetic state, whose order, uneven filling of the orbitals or slight distortion can give a site a gradient or an asymmetry that the structure's symmetry forbids. Where it makes a site's atoms differ, the largest is given. An NQR line leaves out the hyperfine field of that order, which would split it.", "The remaining notes are on the crystal's structure and ground state.", "r²SCAN puts the magnetic metals Cr, Fe and Co too low in energy beside many of their compounds, so one that has been made can seem unstable, most of all where that element is among its competing phases.", "r²SCAN can give a metal moments that are too large, or that the real one lacks, and can choose the wrong order."], "caution": "The crystal's structure or ground state is in some doubt; see the notes after the results.", "values": {"sites": {"Ti": {"Vzz_1e21_V_per_m2": 0.0}, "Co": {"Vzz_1e21_V_per_m2": -0.28, "asymmetry": 0.0, "Vzz_axis": "along ⟨100⟩", "isotope": "59Co", "quadrupole_coupling_size_MHz": 2.8, "highest_NQR_line_MHz": 0.6}}}, "structure": {"cell": {"a": 3.587}, "sites": [["Ti", "1a", 0, 0, 0], ["Co", "3c", 0, 0.5, 0.5]], "relaxed_in": "r²SCAN", "starting_structure": "a measured one from the Crystallography Open Database"}, "ground_state": {"method": "r²SCAN", "program": "dft", "energy_above_hull_meV_per_atom": 44, "magnetic_order": "ferrimagnetic"}, "notes_on_the_results": {"notes": ["By Löwdin's projections, Co's d orbitals hold 7.84 electrons, and dxy + dx²−y² − (dxz + dyz)/2 − dz² is +0.07, with z along the axis of Vzz. These counts move charge from anions to cations, so they compare only between sites with like neighbours, and to about 0.03 electron. A positive imbalance makes Vzz more positive, but uneven p orbitals, which aren't counted, often outweigh it.", "The remaining notes are on the crystal's structure and ground state.", "Learned potentials relaxed some other structures of this formula and put them higher, and DFT didn't calculate them, so one may still be lower."]}, "run_times": {"this_property": ["r²SCAN single point with electric field gradients (4 atoms, 21,296 k-points, spin-polarised): 24 s on 16 vCPUs (AMD EPYC).", "r²SCAN single point with electric field gradients (4 atoms, 8,788 k-points, spin-polarised): 33 s on 4 vCPUs (AMD EPYC).", "r²SCAN single point (4 atoms, 4,394 k-points, spin-polarised): 27 s on 4 vCPUs (AMD EPYC).", "Together these used 10 vCPU-minutes."]}}